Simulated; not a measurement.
{"formula": "RbLiPuO3", "space_group": "P2_1/m", "property": "refractive index and optical absorption", "method": {"name": "r²SCAN by independent particles, moved to HSE06's gap, without excitons, local fields, phonons or spin–orbit coupling", "program": "dft", "known_error": "We have no test on magnets, and in our tests on 54 other crystals with direct gaps over 1.2 eV, it missed the refractive index measured below the gap by 3% on average."}, "notes": ["Spin–orbit coupling, which is left out, splits a partly filled f shell, and may change the gap and this spectrum markedly.", "The onsets share the error of HSE06's gap. We have no test on such magnets, and in our tests on four magnetic dioxides of actinides HSE06 missed the measured gap by 0.3 eV on average.", "Coordinates of k are in the reciprocal axes of the conventional cell.", "The remaining notes are on the crystal's structure and ground state.", "A partly filled 5f shell has several states in r²SCAN, and a calculation can end in one that is up to 0.1 eV per atom above the lowest, with another gap and another ranking of the magnetic orders.", "r²SCAN puts the filled 5f levels of plutonium too high and the empty ones too low, so the real gap may be much wider than r²SCAN's, as it was by 1.5 to 2 eV in our tests of three dioxides.", "With spin–orbit coupling a gap in r²SCAN is usually too narrow, so it needn't be nearer the real one than the gap without.", "r²SCAN can choose the wrong magnetic order, or give one to a crystal that really has none."], "caution": "Some of these results are doubtful; see the notes after them.", "values": {"refractive_index_at_long_wavelengths": 1.86, "electronic_permittivity": 3.47, "refractive_index_at_589_nm": 1.93, "refractive_index_at_589_nm_by_polarisation": {"at 33° from c": 1.73, "at 51° from a": 2.0, "along b": 2.05}, "birefringence_at_long_wavelengths": 0.24, "birefringence_at_589_nm": 0.321, "abbe_number": 11, "onset_of_direct_absorption_at_1_per_μm_eV": 2.88, "onset_above_band_gap_eV": 0.21, "onset_of_direct_absorption_at_10_per_μm_eV": 3.4, "direct_absorption_at_589_nm_per_μm": 0, "efficiency_of_an_ideal_solar_cell_0.5_μm_thick_by_direct_absorption_percent": 5.5}, "structure": {"cell": {"a": 7.743, "b": 3.559, "c": 7.709, "beta": 107.8}, "sites": [["Rb", "2e", 0.245, 0.25, 0.2909], ["Li", "2e", 0.906, 0.25, 0.4286], ["Pu", "2e", 0.3411, 0.25, 0.8205], ["O", "2e", 0.0603, 0.25, 0.6729], ["O", "2e", 0.6436, 0.25, 0.3497], ["O", "2e", 0.6419, 0.25, 0.9775]], "relaxed_in": "r²SCAN", "starting_structure": "a calculated one from the Alexandria database"}, "ground_state": {"method": "r²SCAN", "program": "dft", "energy_above_hull_meV_per_atom": 19, "magnetic_order": "ferromagnetic", "kind_of_order_is_decided_in_this_method": false}, "notes_on_the_results": {"notes": ["Every transition is moved up by 1.93 eV, which makes the least direct gap 2.88 eV, as in HSE06. The band gap in HSE06 is 2.67 eV, and without phonons nothing is absorbed between the two.", "The transition across r²SCAN's least direct gap, at the zone-boundary point k = (0, 0, 0.5), is forbidden or nearly so: its Kane energy 2|p|²/m is under 0.01 eV. No transition at that point up to 3.0 eV higher has a mean Kane energy of 1 eV.", "Some polarisation reaches 1 per μm at 2.88 eV, and at 3.79 eV all of them do, a spread of 0.92 eV. The first polarisation lies along b and the last at 29° from a, 90° apart.", "Up to 10 eV, the mean ε₂, smoothed by 0.1 eV, has peaks of 0.88 at 3.0 eV, 1.9 at 3.8 eV and 3.1 at 8.0 eV.", "Sunlight (AM1.5G) offers 4.3 mA/cm² above the band gap of 2.67 eV, of which a film 500 nm thick on a mirror, with no reflection at its front, absorbs 2.6 by direct transitions. With only the radiative loss of a perfect absorber with that gap, a film's efficiency would be 5.5%. That is as uncertain as the absorption near the edge.", "The shift exceeds the gap that it corrects, so the strength of the absorption near the edge is uncertain. Where that absorption is strong, the index is uncertain too, even at long wavelengths. In a magnet one shift for all transitions is crude, and those within an ion's own shell, which colour many such crystals, are missing. With Pu, spin–orbit coupling could lower the edge by anything from almost nothing to about 1.2 eV, and no value from this spectrum is corrected for that. If p, d or f levels of Pu form a band edge, spin–orbit coupling mixes them, which can brighten a weak or forbidden transition, though not one that parity forbids, and can shrink the spread between polarisations. r²SCAN misplaces the f levels of Pu, so the transitions from or to them are unreliable.", "The remaining notes are on the crystal's structure and ground state.", "The ground state's moments on plutonium are the spins alone, without the orbital moments that spin–orbit coupling brings. The real moments on plutonium, and their order, may be quite different, or they may vanish.", "The magnetic order is undecided, since the lowest states are too close to rank with confidence."]}, "run_times": {"this_property": ["HSE06 single point with band energies, 2 runs (12 atoms, 48 k-points, bands at 8 k-points, spin-polarised): 2.5 to 5.3 min each on 16 vCPUs.", "PBEsol+U single point, 2 runs (12 atoms, 12 k-points, spin-polarised): 6 to 10 s each on 4 vCPUs.", "PBEsol+U search for the lowest filling of the orbitals (12 atoms, 12 k-points, spin-polarised, light settings): 33 s on 4 vCPUs (Intel Xeon).", "r²SCAN single point with independent-particle optics, 2 runs (12 atoms, 240 k-points, spin-polarised): 68 s (1 k-point for the optics, 41 empty bands) and 6.2 min (66 empty bands, k·p interpolation between the k-points) on 16 vCPUs.", "Together these used 4.1 vCPU-hours."]}}